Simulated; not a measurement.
{"formula": "MnCu4Sn", "space_group": "F-43m", "property": "surface energy and work function", "of": {"face": "(1 1 1)", "terminations": ["Sn, with Cu at 0.51 Å beneath it as cut", "3 Cu, with Mn at 1.50 Å beneath it as cut"]}, "method": {"name": "r²SCAN on a slab", "program": "dft", "known_error": "In our r²SCAN tests on four faces of Fe and Ni, work functions were 0.25 to 1.0 eV too low, and Fe's mean surface energy matched measurement; other magnets' are untested."}, "notes": ["The slab was started in the crystal's magnetic order, and no other was tried at the face.", "The surface stress is rough: in our test on one face of a metal, it went from 0.8 to 1.9 N/m with the mesh and the thickness.", "The moments are sizes, for each element's outermost atoms, however deep those lie. Each is within a sphere whose radius is about 0.4 of its atom's shortest bond, so a change in that bond at the face changes the value by that alone.", "The cut breaks 28.9 Cu–Sn (2.87 Å), 14.5 Cu–Cu (2.46 Å), 14.5 Mn–Cu (2.87 Å) and 4.8 Mn–Sn (2.99 Å) bonds per nm², for the two new faces together.", "The slab's two sides differ, so its energy and stress are their means, and any pair of numbers is in the order of the terminations.", "The slab is bare and stoichiometric. A learned potential (PET-OMat) chose its cut and starting positions, from which r²SCAN relaxed it, with its middle held. A reconstruction may have been missed, and no other thickness was tried.", "The values leave out spin–orbit coupling.", "The remaining notes are on the crystal's structure and ground state.", "r²SCAN can give a metal moments that are too large, or that the real one lacks, and can choose the wrong order."], "values": {"mean_surface_energy_J_per_m2": 1.4, "work_function_eV": [4.72, 4.84], "mean_tensile_surface_stress_averaged_over_directions_N_per_m": 2.1, "outer_atoms_move_out_from_slab_middle_A": [{"Sn": -0.08}, {"Cu": -0.03}], "moment_within_spheres_of_topmost_atoms_μB": [{"Mn": 4.27}, {"Mn": 4.2}], "their_moment_within_spheres_in_the_crystal_μB": [{"Mn": 4.25}, {"Mn": 4.25}]}, "structure": {"cell": {"a": 6.924}, "sites": [["Mn", "4a", 0, 0, 0], ["Cu", "16e", 0.6256, 0.6256, 0.6256], ["Sn", "4c", 0.25, 0.25, 0.25]], "relaxed_in": "r²SCAN", "starting_structure": "a calculated one from the Materials Project", "slab": {"atoms": 24, "thickness_A": 16.0, "surface_cell": {"a": 4.9, "b": 4.9, "gamma": 120.0}}}, "ground_state": {"method": "r²SCAN", "program": "dft", "energy_above_hull_meV_per_atom": 5, "magnetic_order": "antiferromagnetic"}, "notes_on_the_results": {"notes": ["Another cut of this face gives 1.47 J/m², as the mean of its two sides."]}, "run_times": {"this_property": ["The learned potential PET-OMat, first guess at the structure, which DFT may not use (12 atoms): 6 s on 4 vCPUs (AMD EPYC).", "The learned potential PET-OMat, screening and relaxations of candidate slabs, 3 runs (at most 96 atoms): from 47 s (1 face) to 3.1 min (7 faces) on 16 vCPUs, summing to 4.8 min.", "r²SCAN relaxation in a fixed cell (24 atoms, 64 k-points, spin-polarised, cell with vacuum, 4 steps): 91 s on 4 vCPUs (Intel Xeon 6975P-C).", "r²SCAN relaxation in a fixed cell, 4 runs (spin-polarised, cell with vacuum, 5 steps): from 2.0 min (36 atoms, 32 k-points) to 4.5 min (60 atoms, 25 k-points) on 16 vCPUs, summing to 13 min.", "r²SCAN relaxation in a fixed cell (60 atoms, 25 k-points, spin-polarised, cell with vacuum, 5 steps): 11 s on one H100 GPU.", "r²SCAN single point, 9 runs (spin-polarised): from 48 s (24 atoms, 144 k-points, cell with vacuum) to 19 min (72 atoms, 36 k-points, cell with vacuum) on 16 vCPUs, summing to 66 min.", "r²SCAN single point (12 atoms, 1,296 k-points, spin-polarised): 6 s on one H100 GPU.", "r²SCAN single point (12 atoms, 1,323 k-points, spin-polarised): 2.2 min on 16 vCPUs (AMD EPYC).", "Together these used 23 vCPU-hours and 16 s of an H100.", "These runs were for 6 cuts of its faces together."]}}